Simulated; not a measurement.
{"formula": "ScF3", "space_group": "Pm-3m", "property": "the electronic and static permittivities, Born charges and optical vibrations at Γ", "method": {"name": "the dielectric response, starting from the crystal as relaxed in HSE06", "program": "our DFT code", "run_in": "HSE06", "as_run": ["Our DFT code calculated the response to a field and the vibrations at Γ by perturbation theory in HSE06, for the relaxed crystal."], "by_quantity": ["birefringence: HSE06, of the electrons alone, at long wavelengths; in size", "refractive index: HSE06, of the electrons alone, at long wavelengths"], "in_general": "Perturbation theory gives the electronic permittivity and, except in most magnets, the Born charges. Where it can't take the ground state's functional, another stands in. Harmonic vibrations give the ions' part. Against measurements, r²SCAN's electronic permittivity was typically 5% off (HSE06's 2%), at worst 31% high or 66% low, and the top frequency 3%. Across 120 crystals, r²SCAN's static permittivity was typically 4% off below 20, and 21% above. Our DFT code gives the electrons' response and force constants. A repeat uses VASP. Our own scripts take slopes where runs give only forces or Berry phases, impose symmetry and sum rules, find the modes, and apply Gonze and Lee's formulas."}, "notes": ["Our DFT code calculated the response to a field and the vibrations at Γ by perturbation theory in HSE06, for the relaxed crystal."], "structure": {"cell": {"a": 4.033}, "sites": [["Sc", "1a", 0, 0, 0], ["F", "3d", 0.5, 0, 0]], "relaxed_in": "HSE06", "starting_structure": "a measured one from the Crystallography Open Database"}, "values": {"electronic_permittivity": 2.01, "static_permittivity": 7.0, "refractive_index": 1.419, "birefringence": 0, "lowest_optical_vibration_at_Γ_in_cm⁻¹": 138, "highest_vibration_at_Γ_without_the_longitudinal_shift_in_cm⁻¹": 459, "highest_vibration_at_Γ_with_the_longitudinal_shift_in_cm⁻¹": 663}, "notes_on_the_results": {"notes": ["Electronic permittivity ε∞, with the ions held: 2.01. Well below the gap and above the vibrations, the mean gives a refractive index of 1.419.", "Born charges in e, as means over directions: Sc +3.81, F −1.27 (principal values −2.48, −0.67 and −0.67).", "Static permittivity, with the ions free and the cell held: 7.00. Of the 4.99 that the ions add to the mean, 3.17 comes from the vibration at 207 cm⁻¹ (kinetic energy 63% F and 37% Sc) and 1.82 from that at 459 cm⁻¹ (81% F and 19% Sc). The polar vibrations' mean frequency, weighted by what each adds and taken over inverse squares, is 246 cm⁻¹.", "Optical vibrations at Γ, without the longitudinal shift, in cm⁻¹: 138 (×3), 207* (×3), 459* (×3). Those marked * are infrared-active. The lowest one's kinetic energy is 100% F, and the highest one's 81% F and 19% Sc. With the field that a long polar wave brings, the highest frequency in any direction is 663 cm⁻¹, and that vibration's kinetic energy is 63% F and 37% Sc."]}, "run_times": {"this_calculation": ["Our DFT code, HSE06 DFPT Γ-point phonons with their ground state (4 atoms, 128 k-points): 33 s on 16 vCPUs (AMD EPYC).", "Our DFT code, HSE06 single point (4 atoms, 54 k-points): 5 s on 16 vCPUs (Intel Xeon).", "Our DFT code, HSE06 DFPT permittivity and Born charges with their ground state (4 atoms, 54 k-points): 12 s on 16 vCPUs (Intel Xeon).", "Together these used 13 vCPU-minutes."]}}